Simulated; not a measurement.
{"pair": "Cs–Pb", "atomic_numbers": [55, 82], "series": ["Short-range repulsion between Cs and another atom", "Short-range repulsion between Pb and another atom"], "about": "The energy of two neutral atoms as they're pushed together, over that of the separate atoms in the same method. It sets how an ion scatters and slows in plasma etching, sputtering and implantation. Each value is that of the lowest electronic state found with the nuclei at rest. A real collision can be too fast to stay in that state, and can eject electrons, and in a solid the neighbours change the last few eV.", "method": "All-electron calculations in PySCF, spin-unrestricted, with scalar relativity (spin-free X2C), Gaussian nuclei, density fitting and no spin–orbit coupling. The basis is Dyall's uncontracted all-electron triple-zeta one, to which we added even-tempered diffuse functions, and d and f functions in its gaps. It has no counterpoise correction. Of the functionals, r²SCAN is the main one, and only ωB97M-V has a term for dispersion.", "search": "At each distance r²SCAN searched the spins and the numbers of filled σ, π, δ and φ orbitals, in the like double-zeta basis, with real orbitals and the symmetry C2v. It moved one electron at a time, tried the neighbouring distances' configurations and orbitals, and tried opposite spins on the two atoms. The other methods ranked up to twelve of its configurations within 2 eV of its lowest, in that basis. Its own lowest few and each of theirs were then run in the triple-zeta basis, where each method gives its lowest. They all start from r²SCAN's orbitals, so they can miss a state that it puts higher or lacks, as where Hartree–Fock would part the two spins further, or slide into another of the same symmetry. No solution's stability was tested, so one may be a saddle point, and too high. For each free atom, up to eight within 2 eV were run in every method. A d-block atom was also run from every high-spin filling of its s and d orbitals, and of their hybrids. Under about 100 eV, Hartree–Fock then made a like search of its own for the pair, and gives the lower of its two results. MP2 and CCSD(T) weren't run on that search's states.", "correlated_methods": "CCSD(T) is unrestricted MP2 in the triple-zeta basis, plus the difference between CCSD(T) and MP2 in the double-zeta one, without its highest empty orbitals. For the pair it's the lowest over the configurations that are lowest in r²SCAN, ωB97M-V or MP2. A run with an amplitude over 0.6 has broken down, and isn't counted, for the pair or for an atom. CCSD(T) also needs the same Hartree–Fock determinant in both bases. So under 100 eV it isn't given where a jump in the difference between their MP2 correlation energies suggests otherwise, as at about 0.2% of points. MP2 and CCSD(T) correlate the outer 23 of the 137 electrons, and are given only at distances where a gap still lies between those and the rest. In MP2 tests of four heavy pairs that freeze shallow shells, that raised the repulsion by up to 4% at 20 to 110 eV, and by up to 16% at a few eV.", "formulas": "ZBL, Kr–C and Molière aren't calculations of this pair. They're the general screened Coulomb formulas that simulators of sputtering and implantation use, with the last two on Firsov's screening length, as in SDTrimSP's manual (Mutzke et al., report IPP 2019-02).", "numerical_checks": "A sample of 89 pairs was searched again, about twice as widely. Atoms with open d shells are the hardest to search, and there is one such atom in 39 of those pairs, and two in 14. Of the sample's 1845 distances, the second search was over 0.05 eV lower at 5 (at worst by 0.08 eV, for Mg–La at 2.2 Å, or 4% of its energy of 2.11 eV), and the first at 4 (at worst by 0.12 eV, for Br–Zr at 2 Å, or 7.1% of its energy of -1.67 eV). At 24 test geometries of 12 pairs, a much finer grid, exact integrals on the same density, and dropping fewer nearly dependent functions each moved r²SCAN's repulsion by at most 0.004 eV, and at most 0.7%.", "lab_check": "This sort of pair hasn't been checked against measurements, which we have only for pairs of noble gases. Pairs of noble gases missed our check against 26 curves of 14 pairs, which were fitted to the scattering of fast beams between 1954 and 1974, and mostly come from one review (Leonas, Sov. Phys. Usp. 15, 266 (1973)). At the middles of those curves, from 0.4 to 78 eV, r²SCAN's closest approach is off by a mean 5.4% (the mark was 5%, the signed mean is +3.7% and the worst 13%), CCSD(T)'s by 5.4% and the ZBL formula's by 9.7%. In its changes between pairs, of a mean 0.61 Å, r²SCAN is off by 21% (the mark was a third), with the right sign in 219 of the 222 over 0.1 Å.", "doubts": ["All the methods lack spin–orbit coupling, which is strong in Pb. In rough tests of six pairs with W, Pt, Pb or Bi (smeared r²SCAN without spin, in the double-zeta basis), it raised the repulsion by 8 to 48% at 2 to 5 eV, and moved it by up to 5% near 35 eV, and by at most 0.6% over 200 eV. So the last few eV are probably too low, and the free atom's spin needn't be the real one's."], "free_atoms_in_r²SCAN": {"Cs": {"spin": 1, "highest_filled_level_eV": -2.32}, "Pb": {"spin": 2, "highest_filled_level_eV": -4.2}}, "energies_eV": [{"distance_Å": 0.4, "r²SCAN": 9432.0, "LDA": 9407.2, "PBE0": 9426.7, "ωB97M-V": 9431.7, "Hartree–Fock": 9449.1, "ZBL": 10467.9, "Kr–C": 8948.2, "Molière": 10942.1}, {"distance_Å": 0.45, "r²SCAN": 6640.6, "LDA": 6619.7, "PBE0": 6637.0, "ωB97M-V": 6641.4, "Hartree–Fock": 6658.4, "MP2": 6650.7, "CCSD(T)": 6652.5, "ZBL": 7353.9, "Kr–C": 6196.6, "Molière": 7866.2}, {"distance_Å": 0.5, "r²SCAN": 4836.0, "LDA": 4817.6, "PBE0": 4833.6, "ωB97M-V": 4837.7, "Hartree–Fock": 4855.8, "MP2": 4847.5, "CCSD(T)": 4849.7, "ZBL": 5285.5, "Kr–C": 4389.6, "Molière": 5738.8}, {"distance_Å": 0.6, "r²SCAN": 2704.6, "LDA": 2688.7, "PBE0": 2703.9, "ωB97M-V": 2707.7, "Hartree–Fock": 2730.7, "MP2": 2714.8, "CCSD(T)": 2720.0, "ZBL": 2878.5, "Kr–C": 2323.6, "Molière": 3152.4}, {"distance_Å": 0.7, "r²SCAN": 1580.7, "LDA": 1567.7, "PBE0": 1580.5, "ωB97M-V": 1583.7, "Hartree–Fock": 1602.8, "MP2": 1589.2, "CCSD(T)": 1593.3, "ZBL": 1652.9, "Kr–C": 1296.8, "Molière": 1784.0}, {"distance_Å": 0.8, "r²SCAN": 974.7, "LDA": 964.0, "PBE0": 974.1, "ωB97M-V": 976.8, "Hartree–Fock": 992.0, "MP2": 981.7, "CCSD(T)": 983.8, "ZBL": 987.6, "Kr–C": 751.2, "Molière": 1031.1}, {"distance_Å": 0.9, "r²SCAN": 616.3, "LDA": 607.8, "PBE0": 615.4, "ωB97M-V": 617.5, "Hartree–Fock": 629.3, "MP2": 621.4, "CCSD(T)": 622.9, "ZBL": 609.3, "Kr–C": 446.8, "Molière": 605.4}, {"distance_Å": 1.0, "r²SCAN": 394.2, "LDA": 387.6, "PBE0": 393.6, "ωB97M-V": 395.1, "Hartree–Fock": 404.2, "MP2": 398.1, "CCSD(T)": 399.1, "ZBL": 386.3, "Kr–C": 270.9, "Molière": 360.0}, {"distance_Å": 1.1, "r²SCAN": 257.0, "LDA": 252.0, "PBE0": 256.6, "ωB97M-V": 257.6, "Hartree–Fock": 264.5, "MP2": 259.7, "CCSD(T)": 260.5, "ZBL": 250.8, "Kr–C": 166.6, "Molière": 216.2}, {"distance_Å": 1.2, "r²SCAN": 171.6, "LDA": 167.6, "PBE0": 171.3, "ωB97M-V": 172.0, "Hartree–Fock": 177.3, "MP2": 173.4, "CCSD(T)": 174.0, "ZBL": 166.4, "Kr–C": 103.6, "Molière": 130.9}, {"distance_Å": 1.3, "r²SCAN": 117.1, "LDA": 113.9, "PBE0": 116.9, "ωB97M-V": 117.4, "Hartree–Fock": 121.8, "MP2": 118.3, "CCSD(T)": 118.9, "ZBL": 112.6, "Kr–C": 64.94, "Molière": 79.84}, {"distance_Å": 1.4, "r²SCAN": 81.34, "LDA": 78.61, "PBE0": 81.12, "ωB97M-V": 81.54, "Hartree–Fock": 85.34, "MP2": 82.09, "CCSD(T)": 82.66, "ZBL": 77.51, "Kr–C": 41.01, "Molière": 48.98}, {"distance_Å": 1.5, "r²SCAN": 57.13, "LDA": 54.79, "PBE0": 56.97, "ωB97M-V": 57.29, "Hartree–Fock": 60.71, "MP2": 57.67, "CCSD(T)": 58.21, "ZBL": 54.21, "Kr–C": 26.04, "Molière": 30.2}, {"distance_Å": 1.6, "r²SCAN": 40.39, "LDA": 38.37, "PBE0": 40.28, "ωB97M-V": 40.53, "Hartree–Fock": 43.66, "MP2": 40.82, "CCSD(T)": 41.32, "ZBL": 38.46, "Kr–C": 16.62, "Molière": 18.71}, {"distance_Å": 1.8, "r²SCAN": 20.3, "LDA": 18.75, "PBE0": 20.26, "ωB97M-V": 20.41, "Hartree–Fock": 23.09, "MP2": 20.62, "CCSD(T)": 21.04, "ZBL": 20.06, "Kr–C": 6.847, "Molière": 7.257}, {"distance_Å": 2.0, "r²SCAN": 10.07, "LDA": 8.868, "PBE0": 10.08, "ωB97M-V": 10.15, "Hartree–Fock": 12.47, "MP2": 10.35, "CCSD(T)": 10.67, "ZBL": 10.87, "Kr–C": 2.857, "Molière": 2.85}, {"distance_Å": 2.2, "r²SCAN": 4.783, "LDA": 3.836, "PBE0": 4.821, "ωB97M-V": 4.833, "Hartree–Fock": 6.848, "MP2": 5.04, "CCSD(T)": 5.279, "ZBL": 6.056, "Kr–C": 1.205, "Molière": 1.131}, {"distance_Å": 2.4, "r²SCAN": 2.057, "LDA": 1.302, "PBE0": 2.111, "ωB97M-V": 2.066, "Hartree–Fock": 3.827, "MP2": 2.294, "CCSD(T)": 2.46, "ZBL": 3.445, "Kr–C": 0.512, "Molière": 0.452}, {"distance_Å": 2.6, "r²SCAN": 0.55, "LDA": 0.079, "PBE0": 0.702, "ωB97M-V": 0.651, "Hartree–Fock": 1.873, "MP2": 0.809, "CCSD(T)": 1.007, "ZBL": 1.99, "Kr–C": 0.219, "Molière": 0.182}, {"distance_Å": 2.8, "r²SCAN": -0.549, "LDA": -0.819, "PBE0": -0.392, "ωB97M-V": -0.294, "Hartree–Fock": 0.518, "MP2": -0.324, "CCSD(T)": -0.159, "ZBL": 1.163, "Kr–C": 0.094, "Molière": 0.074}, {"distance_Å": 3.0, "r²SCAN": -1.157, "LDA": -1.326, "PBE0": -0.994, "ωB97M-V": -0.93, "Hartree–Fock": -0.281, "MP2": -0.953, "CCSD(T)": -0.817, "ZBL": 0.685, "Kr–C": 0.041, "Molière": 0.03}], "closest_approach": {"about": "The turning point of a head-on collision with that energy in the centre-of-mass frame, by interpolating each method's energies.", "values": [{"energy_eV": 1, "distance_Å": {"r²SCAN": 2.532, "LDA": 2.44, "PBE0": 2.552, "ωB97M-V": 2.542, "Hartree–Fock": 2.719, "MP2": 2.571, "CCSD(T)": 2.601, "ZBL": 2.857, "Kr–C": 2.243, "Molière": 2.227}, "formulas'_errors_in_%_of_r²SCAN's_distance": {"ZBL": 12.8, "Kr–C": -11.4, "Molière": -12.1}, "of_the_methods_but_Hartree–Fock": {"spread_in_%_of_r²SCAN's_distance": 6.4, "against_ZBL": "all stop the atoms closer together"}}, {"energy_eV": 3, "distance_Å": {"r²SCAN": 2.316, "LDA": 2.252, "PBE0": 2.319, "ωB97M-V": 2.317, "Hartree–Fock": 2.475, "MP2": 2.335, "CCSD(T)": 2.35, "ZBL": 2.45, "Kr–C": 1.989, "Molière": 1.989}, "formulas'_errors_in_%_of_r²SCAN's_distance": {"ZBL": 5.8, "Kr–C": -14.1, "Molière": -14.1}, "of_the_methods_but_Hartree–Fock": {"spread_in_%_of_r²SCAN's_distance": 4.2, "against_ZBL": "all stop the atoms closer together"}}, {"energy_eV": 10, "distance_Å": {"r²SCAN": 2.002, "LDA": 1.969, "PBE0": 2.002, "ωB97M-V": 2.004, "Hartree–Fock": 2.073, "MP2": 2.01, "CCSD(T)": 2.019, "ZBL": 2.028, "Kr–C": 1.714, "Molière": 1.732}, "formulas'_errors_in_%_of_r²SCAN's_distance": {"ZBL": 1.3, "Kr–C": -14.4, "Molière": -13.5}, "of_the_methods_but_Hartree–Fock": {"spread_in_%_of_r²SCAN's_distance": 2.5, "against_ZBL": "all stop the atoms closer together"}}, {"energy_eV": 30, "distance_Å": {"r²SCAN": 1.686, "LDA": 1.669, "PBE0": 1.685, "ωB97M-V": 1.687, "Hartree–Fock": 1.717, "MP2": 1.69, "CCSD(T)": 1.694, "ZBL": 1.675, "Kr–C": 1.469, "Molière": 1.501}, "formulas'_errors_in_%_of_r²SCAN's_distance": {"ZBL": -0.7, "Kr–C": -12.9, "Molière": -11.0}, "of_the_methods_but_Hartree–Fock": {"spread_in_%_of_r²SCAN's_distance": 1.5, "against_ZBL": "they disagree on the sign"}}, {"energy_eV": 100, "distance_Å": {"r²SCAN": 1.343, "LDA": 1.335, "PBE0": 1.342, "ωB97M-V": 1.344, "Hartree–Fock": 1.355, "MP2": 1.345, "CCSD(T)": 1.347, "ZBL": 1.331, "Kr–C": 1.207, "Molière": 1.254}, "formulas'_errors_in_%_of_r²SCAN's_distance": {"ZBL": -0.9, "Kr–C": -10.1, "Molière": -6.6}, "of_the_methods_but_Hartree–Fock": {"spread_in_%_of_r²SCAN's_distance": 0.9, "against_ZBL": "all stop the atoms farther apart"}}, {"energy_eV": 300, "distance_Å": {"r²SCAN": 1.063, "LDA": 1.059, "PBE0": 1.063, "ωB97M-V": 1.064, "Hartree–Fock": 1.07, "MP2": 1.066, "CCSD(T)": 1.066, "ZBL": 1.058, "Kr–C": 0.979, "Molière": 1.036}, "formulas'_errors_in_%_of_r²SCAN's_distance": {"ZBL": -0.5, "Kr–C": -7.9, "Molière": -2.6}, "of_the_methods_but_Hartree–Fock": {"spread_in_%_of_r²SCAN's_distance": 0.7, "against_ZBL": "all stop the atoms farther apart"}}, {"energy_eV": 1000, "distance_Å": {"r²SCAN": 0.795, "LDA": 0.792, "PBE0": 0.794, "ωB97M-V": 0.795, "Hartree–Fock": 0.798, "MP2": 0.796, "CCSD(T)": 0.797, "ZBL": 0.798, "Kr–C": 0.747, "Molière": 0.806}, "formulas'_errors_in_%_of_r²SCAN's_distance": {"ZBL": 0.4, "Kr–C": -6.0, "Molière": 1.4}, "of_the_methods_but_Hartree–Fock": {"spread_in_%_of_r²SCAN's_distance": 0.5, "against_ZBL": "all stop the atoms closer together"}}, {"energy_eV": 3000, "distance_Å": {"r²SCAN": 0.581, "LDA": 0.58, "PBE0": 0.581, "ωB97M-V": 0.582, "Hartree–Fock": 0.583, "MP2": 0.582, "CCSD(T)": 0.582, "ZBL": 0.593, "Kr–C": 0.559, "Molière": 0.609}, "formulas'_errors_in_%_of_r²SCAN's_distance": {"ZBL": 2.0, "Kr–C": -3.9, "Molière": 4.7}, "of_the_methods_but_Hartree–Fock": {"spread_in_%_of_r²SCAN's_distance": 0.3, "against_ZBL": "all stop the atoms closer together"}}]}, "momentum_transfer_cross_section": {"about": "The classical scattering integral of 1 − cos θ over the impact area, at that energy in the centre-of-mass frame, by our own quadrature. A calculated curve counts only where it's positive, so the pair's attraction is left out. The nuclear stopping is the energy that the moving atom loses to one at rest, integrated over the impact area, and so is that area times half its loss in a head-on collision. It's for the elements' mean masses, and leaves out electronic stopping.", "values": [{"energy_eV": 100, "area_Å²": {"r²SCAN": 6.54, "LDA": 6.45, "PBE0": 6.53, "ωB97M-V": 6.55, "Hartree–Fock": 6.67, "MP2": 6.56, "CCSD(T)": 6.58, "ZBL": 6.37, "Kr–C": 5.14, "Molière": 5.49}, "formulas'_errors_in_%_of_r²SCAN's_area": {"ZBL": -2.6, "Kr–C": -21.4, "Molière": -16.1}, "nuclear_stopping": {"Cs on Pb": {"energy_in_the_laboratory_eV": 164, "eV_Å²": {"r²SCAN": 511.0, "ZBL": 498.0}}, "Pb on Cs": {"energy_in_the_laboratory_eV": 256, "eV_Å²": {"r²SCAN": 797.0, "ZBL": 776.0}}}}, {"energy_eV": 300, "area_Å²": {"r²SCAN": 4.15, "LDA": 4.12, "PBE0": 4.15, "ωB97M-V": 4.16, "Hartree–Fock": 4.2, "MP2": 4.17, "CCSD(T)": 4.17, "ZBL": 4.08, "Kr–C": 3.46, "Molière": 3.82}, "formulas'_errors_in_%_of_r²SCAN's_area": {"ZBL": -1.6, "Kr–C": -16.6, "Molière": -8.0}, "nuclear_stopping": {"Cs on Pb": {"energy_in_the_laboratory_eV": 492, "eV_Å²": {"r²SCAN": 973.0, "ZBL": 958.0}}, "Pb on Cs": {"energy_in_the_laboratory_eV": 768, "eV_Å²": {"r²SCAN": 1520.0, "ZBL": 1490.0}}}}, {"energy_eV": 1000, "area_Å²": {"r²SCAN": 2.39, "LDA": 2.38, "PBE0": 2.39, "ωB97M-V": 2.39, "Hartree–Fock": 2.41, "MP2": 2.4, "CCSD(T)": 2.4, "ZBL": 2.38, "Kr–C": 2.08, "Molière": 2.39}, "formulas'_errors_in_%_of_r²SCAN's_area": {"ZBL": -0.4, "Kr–C": -13.0, "Molière": -0.1}, "nuclear_stopping": {"Cs on Pb": {"energy_in_the_laboratory_eV": 1641, "eV_Å²": {"r²SCAN": 1870.0, "ZBL": 1860.0}}, "Pb on Cs": {"energy_in_the_laboratory_eV": 2559, "eV_Å²": {"r²SCAN": 2910.0, "ZBL": 2900.0}}}}, {"energy_eV": 3000, "area_Å²": {"r²SCAN": 1.33, "LDA": 1.32, "PBE0": 1.33, "ωB97M-V": 1.33, "Hartree–Fock": 1.34, "MP2": 1.33, "CCSD(T)": 1.33, "ZBL": 1.36, "Kr–C": 1.2, "Molière": 1.42}, "formulas'_errors_in_%_of_r²SCAN's_area": {"ZBL": 2.6, "Kr–C": -9.2, "Molière": 7.3}, "nuclear_stopping": {"Cs on Pb": {"energy_in_the_laboratory_eV": 4924, "eV_Å²": {"r²SCAN": 3110.0, "ZBL": 3190.0}}, "Pb on Cs": {"energy_in_the_laboratory_eV": 7677, "eV_Å²": {"r²SCAN": 4850.0, "ZBL": 4970.0}}}}]}, "electronic_states": {"about": "In r²SCAN. The screening is the energy as a share of the bare nuclei's repulsion. The spin is the excess of electrons with one spin over those with the other, or 2S. Where S² is well over S(S + 1), the determinant mixes several spin states, and its spin needn't be the true ground state's. Other methods' spins are given where their lowest configuration's differs. A dipole is positive if the second atom's end is. The next configuration's energy is over the lowest's, and is given only where one that was run lies within 1 eV. It has to differ in its numbers of σ, π, δ or φ electrons, or of doubly filled orbitals.", "values": [{"distance_Å": 0.4, "screening": 0.0581, "electrons": "46 σ, 55 π, 28 δ, 8 φ", "spin": 1, "S²": 0.75, "highest_filled_level_eV": -4.89, "dipole_D": -3.17, "starts_tried": 6}, {"distance_Å": 0.45, "screening": 0.046, "electrons": "46 σ, 55 π, 28 δ, 8 φ", "spin": 1, "S²": 0.75, "highest_filled_level_eV": -3.86, "dipole_D": -3.72, "starts_tried": 8}, {"distance_Å": 0.5, "screening": 0.0372, "electrons": "46 σ, 55 π, 28 δ, 8 φ", "spin": 1, "S²": 0.75, "highest_filled_level_eV": -3.86, "dipole_D": -3.07, "starts_tried": 9}, {"distance_Å": 0.6, "screening": 0.025, "electrons": "46 σ, 56 π, 27 δ, 8 φ", "spin": 1, "S²": 0.75, "highest_filled_level_eV": -4.78, "dipole_D": -1.65, "starts_tried": 19}, {"distance_Å": 0.7, "screening": 0.017, "electrons": "47 σ, 56 π, 28 δ, 6 φ", "spin": 3, "S²": 3.76, "highest_filled_level_eV": -2.63, "dipole_D": -0.05, "spin_in_other_methods": {"Hartree–Fock": 5}, "next_configuration_eV": 0.12, "starts_tried": 28}, {"distance_Å": 0.8, "screening": 0.012, "electrons": "49 σ, 58 π, 26 δ, 4 φ", "spin": 5, "S²": 8.77, "highest_filled_level_eV": -3.72, "dipole_D": 1.26, "next_configuration_eV": 0.25, "starts_tried": 30}, {"distance_Å": 0.9, "screening": 0.00854, "electrons": "51 σ, 58 π, 24 δ, 4 φ", "spin": 1, "S²": 1.76, "highest_filled_level_eV": -2.72, "dipole_D": 0.54, "spin_in_other_methods": {"LDA": 3, "PBE0": 3, "ωB97M-V": 3, "Hartree–Fock": 3, "MP2": 3, "CCSD(T)": 3}, "next_configuration_eV": 0.08, "starts_tried": 21}, {"distance_Å": 1.0, "screening": 0.00607, "electrons": "50 σ, 59 π, 24 δ, 4 φ", "spin": 1, "S²": 0.76, "highest_filled_level_eV": -2.45, "dipole_D": -1.43, "spin_in_other_methods": {"Hartree–Fock": 3}, "next_configuration_eV": 0.13, "starts_tried": 18}, {"distance_Å": 1.1, "screening": 0.00435, "electrons": "50 σ, 59 π, 24 δ, 4 φ", "spin": 1, "S²": 0.76, "highest_filled_level_eV": -2.74, "dipole_D": -2.78, "next_configuration_eV": 0.81, "starts_tried": 14}, {"distance_Å": 1.2, "screening": 0.00317, "electrons": "50 σ, 59 π, 24 δ, 4 φ", "spin": 1, "S²": 0.76, "highest_filled_level_eV": -2.93, "dipole_D": -3.78, "starts_tried": 14}, {"distance_Å": 1.3, "screening": 0.00234, "electrons": "50 σ, 59 π, 24 δ, 4 φ", "spin": 1, "S²": 0.76, "highest_filled_level_eV": -3.02, "dipole_D": -4.55, "starts_tried": 14}, {"distance_Å": 1.4, "screening": 0.00175, "electrons": "50 σ, 59 π, 24 δ, 4 φ", "spin": 1, "S²": 0.76, "highest_filled_level_eV": -3.05, "dipole_D": -5.11, "starts_tried": 14}, {"distance_Å": 1.5, "screening": 0.00132, "electrons": "50 σ, 59 π, 24 δ, 4 φ", "spin": 1, "S²": 0.76, "highest_filled_level_eV": -3.04, "dipole_D": -5.51, "starts_tried": 14}, {"distance_Å": 1.6, "screening": 0.000995, "electrons": "50 σ, 59 π, 24 δ, 4 φ", "spin": 1, "S²": 0.76, "highest_filled_level_eV": -3.01, "dipole_D": -5.78, "starts_tried": 14}, {"distance_Å": 1.8, "screening": 0.000563, "electrons": "50 σ, 59 π, 24 δ, 4 φ", "spin": 1, "S²": 0.76, "highest_filled_level_eV": -2.91, "dipole_D": -6.07, "starts_tried": 14}, {"distance_Å": 2.0, "screening": 0.00031, "electrons": "50 σ, 59 π, 24 δ, 4 φ", "spin": 1, "S²": 0.76, "highest_filled_level_eV": -2.8, "dipole_D": -6.25, "starts_tried": 14}, {"distance_Å": 2.2, "screening": 0.000162, "electrons": "50 σ, 59 π, 24 δ, 4 φ", "spin": 1, "S²": 0.75, "highest_filled_level_eV": -2.7, "dipole_D": -6.48, "next_configuration_eV": 0.97, "starts_tried": 14}, {"distance_Å": 2.4, "screening": 7.6e-05, "electrons": "50 σ, 59 π, 24 δ, 4 φ", "spin": 1, "S²": 0.75, "highest_filled_level_eV": -2.6, "dipole_D": -6.82, "next_configuration_eV": 0.41, "starts_tried": 16}, {"distance_Å": 2.6, "screening": 2.2e-05, "electrons": "51 σ, 58 π, 24 δ, 4 φ", "spin": 3, "S²": 3.76, "highest_filled_level_eV": -2.71, "dipole_D": -5.62, "spin_in_other_methods": {"LDA": 1, "ωB97M-V": 1, "CCSD(T)": 1}, "next_configuration_eV": 0.13, "starts_tried": 18}, {"distance_Å": 2.8, "screening": -2.37e-05, "electrons": "51 σ, 58 π, 24 δ, 4 φ", "spin": 3, "S²": 3.76, "highest_filled_level_eV": -2.9, "dipole_D": -6.99, "next_configuration_eV": 0.58, "starts_tried": 14}, {"distance_Å": 3.0, "screening": -5.35e-05, "electrons": "51 σ, 58 π, 24 δ, 4 φ", "spin": 3, "S²": 3.76, "highest_filled_level_eV": -3.04, "dipole_D": -8.06, "next_configuration_eV": 0.92, "starts_tried": 14}]}, "convergence_with_the_basis": [{"distance_Å": 0.6, "r²SCAN_eV": {"double_zeta": 2765.7, "triple_zeta": 2704.6, "quadruple_zeta": 2689.2}, "triple_over_quadruple_in_%": 0.6}, {"distance_Å": 1.1, "r²SCAN_eV": {"double_zeta": 263.6, "triple_zeta": 257.0, "quadruple_zeta": 255.8}, "triple_over_quadruple_in_%": 0.5}, {"distance_Å": 1.6, "r²SCAN_eV": {"double_zeta": 41.03, "triple_zeta": 40.39, "quadruple_zeta": 40.06}, "triple_over_quadruple_in_%": 0.8}, {"distance_Å": 2.4, "r²SCAN_eV": {"double_zeta": 2.166, "triple_zeta": 2.057, "quadruple_zeta": 2.012}, "triple_over_quadruple_in_%": 2.3}], "against_VASP": {"about": "How close VASP's PAW files can come. These are other runs than those above: r²SCAN without spin and with Fermi smearing of 0.3 eV, for the pair and its atoms, so that both codes treat spin and occupations alike. The values are free energies. VASP had its PBE-made files, a cubic box of 11 Å and the stated cutoff. Its error is against PySCF with all electrons, and includes those of its frozen cores, its overlapping spheres, its cutoff and its box, and that of PySCF's basis. The box's reached 3.5% in tests with Cs, at 3 eV. VASP's error is given as a percentage only where the all-electron repulsion is over 3 eV. A null is a run that didn't converge or finish, as VASP's may not where its spheres overlap far.", "values": [{"distance_Å": 1.1, "all_electrons_eV": 256.9, "VASP_eV": {"Cs_sv and Pb at 400 eV": 177.9, "Cs_sv and Pb_d at 400 eV": 271.3, "Cs_sv_GW and Pb_sv_GW at 900 eV": 277.5}, "error_in_%": {"Cs_sv and Pb at 400 eV": -30.7, "Cs_sv and Pb_d at 400 eV": 5.6, "Cs_sv_GW and Pb_sv_GW at 900 eV": 8.0}}, {"distance_Å": 1.2, "all_electrons_eV": 171.5, "VASP_eV": {"Cs_sv and Pb at 400 eV": 140.6, "Cs_sv and Pb_d at 400 eV": 193.7, "Cs_sv_GW and Pb_sv_GW at 900 eV": 197.9}, "error_in_%": {"Cs_sv and Pb at 400 eV": -18.0, "Cs_sv and Pb_d at 400 eV": 12.9, "Cs_sv_GW and Pb_sv_GW at 900 eV": 15.4}}, {"distance_Å": 1.3, "all_electrons_eV": 117.0, "VASP_eV": {"Cs_sv and Pb at 400 eV": 109.7, "Cs_sv and Pb_d at 400 eV": 136.5, "Cs_sv_GW and Pb_sv_GW at 900 eV": 141.5}, "error_in_%": {"Cs_sv and Pb at 400 eV": -6.3, "Cs_sv and Pb_d at 400 eV": 16.7, "Cs_sv_GW and Pb_sv_GW at 900 eV": 20.9}}, {"distance_Å": 1.4, "all_electrons_eV": 81.23, "VASP_eV": {"Cs_sv and Pb at 400 eV": 84.15, "Cs_sv and Pb_d at 400 eV": 94.96, "Cs_sv_GW and Pb_sv_GW at 900 eV": 100.4}, "error_in_%": {"Cs_sv and Pb at 400 eV": 3.6, "Cs_sv and Pb_d at 400 eV": 16.9, "Cs_sv_GW and Pb_sv_GW at 900 eV": 23.6}}, {"distance_Å": 1.5, "all_electrons_eV": 57.02, "VASP_eV": {"Cs_sv and Pb at 400 eV": 63.31, "Cs_sv and Pb_d at 400 eV": 65.46, "Cs_sv_GW and Pb_sv_GW at 900 eV": 68.95}, "error_in_%": {"Cs_sv and Pb at 400 eV": 11.0, "Cs_sv and Pb_d at 400 eV": 14.8, "Cs_sv_GW and Pb_sv_GW at 900 eV": 20.9}}, {"distance_Å": 1.6, "all_electrons_eV": 40.28, "VASP_eV": {"Cs_sv and Pb at 400 eV": 46.71, "Cs_sv and Pb_d at 400 eV": 45.01, "Cs_sv_GW and Pb_sv_GW at 900 eV": 46.67}, "error_in_%": {"Cs_sv and Pb at 400 eV": 16.0, "Cs_sv and Pb_d at 400 eV": 11.7, "Cs_sv_GW and Pb_sv_GW at 900 eV": 15.9}}, {"distance_Å": 1.8, "all_electrons_eV": 20.18, "VASP_eV": {"Cs_sv and Pb at 400 eV": 24.15, "Cs_sv and Pb_d at 400 eV": 21.54, "Cs_sv_GW and Pb_sv_GW at 900 eV": 21.77}, "error_in_%": {"Cs_sv and Pb at 400 eV": 19.6, "Cs_sv and Pb_d at 400 eV": 6.7, "Cs_sv_GW and Pb_sv_GW at 900 eV": 7.8}}, {"distance_Å": 2.0, "all_electrons_eV": 9.955, "VASP_eV": {"Cs_sv and Pb at 400 eV": 11.85, "Cs_sv and Pb_d at 400 eV": 10.47, "Cs_sv_GW and Pb_sv_GW at 900 eV": 10.39}, "error_in_%": {"Cs_sv and Pb at 400 eV": 19.0, "Cs_sv and Pb_d at 400 eV": 5.1, "Cs_sv_GW and Pb_sv_GW at 900 eV": 4.3}}, {"distance_Å": 2.2, "all_electrons_eV": 4.675, "VASP_eV": {"Cs_sv and Pb at 400 eV": 5.529, "Cs_sv and Pb_d at 400 eV": 4.967, "Cs_sv_GW and Pb_sv_GW at 900 eV": 4.87}, "error_in_%": {"Cs_sv and Pb at 400 eV": 18.3, "Cs_sv and Pb_d at 400 eV": 6.3, "Cs_sv_GW and Pb_sv_GW at 900 eV": 4.2}}, {"distance_Å": 2.4, "all_electrons_eV": 1.946, "VASP_eV": {"Cs_sv and Pb at 400 eV": 2.36, "Cs_sv and Pb_d at 400 eV": 2.166, "Cs_sv_GW and Pb_sv_GW at 900 eV": 2.09}}]}, "run_times": ["a free atom's levels in PySCF, in r²SCAN and then Hartree–Fock, to choose its frozen core, 2 runs (1 atoms): 6 to 9 s each on 16 vCPUs (AMD EPYC).", "all-electron runs of a free atom in PySCF: a search of its configurations in r²SCAN, and then LDA, PBE0, ωB97M-V, Hartree–Fock, MP2 and CCSD(T), 2 runs (1 atoms): 43 to 84 s each on 16 vCPUs (AMD EPYC).", "all-electron runs of the pair at each distance in PySCF: a search of its configurations in r²SCAN, and then LDA, PBE0, ωB97M-V, Hartree–Fock, MP2 and CCSD(T) (2 atoms): 8,808 s on 32 vCPUs (AMD EPYC).", "a search of the pair's configurations, in all-electron Hartree–Fock in PySCF (2 atoms): 4,919 s on 32 vCPUs (AMD EPYC).", "all-electron r²SCAN single points without spin in PySCF, of the pair and its atoms (2 atoms): 430 s on 16 vCPUs (AMD EPYC)."]}